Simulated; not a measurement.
{"formula": "BaFeO3", "space_group": "Cmcm", "property": "lattice thermal conductivity", "of": {"temperature_K": 300}, "method": {"name": "harmonic phonons by finite displacements in r²SCAN+U", "program": "Our DFT code for the forces and phonopy 4.13 for the interpolation, with our own scripts for the force constants and sums", "known_error": "In our tests of r²SCAN, 11 of 136 crystals with a measured structure had an imaginary mode, and in 7 crystals whose lowest mode was at 20i to 73i cm⁻¹, VASP's lay within 9 cm⁻¹ of it."}, "notes": ["Its magnetic state has less symmetry than its space group, as has any distortion that comes with it, which can split modes, and where it makes two kinds of one named point, the softer is listed.", "The remaining notes are on the crystal's structure and ground state.", "In our tests on oxides, the gap in r²SCAN with a U missed measured ones by 0.5 eV on average, and was about as often too wide as too narrow.", "r²SCAN+U can choose the wrong magnetic order, or give one to a crystal that really has none.", "With a U, an order of the d orbitals can distort a crystal far more than it really does."], "caution": "Some of these results are doubtful; see the notes after them.", "values": {"conductivity_W_per_m_K": null}, "structure": {"cell": {"a": 5.633, "b": 9.917, "c": 4.827}, "sites": [["Ba", "4c", 0, 0.3321, 0.25], ["Fe", "4a", 0, 0, 0], ["O", "4c", 0, 0.8502, 0.25], ["O", "8g", 0.2197, 0.0736, 0.25]], "relaxed_in": "r²SCAN+U (U = 2.5 eV on Fe)", "starting_structure": "a guess, made by putting other elements into another crystal's structure, and relaxing or resizing it with learned potentials"}, "ground_state": {"method": "r²SCAN+U", "program": "our DFT code", "energy_above_hull_meV_per_atom": 88, "magnetic_order": "antiferromagnetic"}, "notes_on_the_results": {"notes": ["No conductivity was calculated, since the Boltzmann equation needs every phonon to be real.", "There are imaginary modes at 8 of the 8 wavevectors that were calculated. The lowest calculated mode is 483i cm⁻¹ at Γ. It has 100% of its kinetic energy on O, and moves the atoms mostly along c. O moves furthest. So the crystal, as calculated, would distort at 0 K.", "In a magnet with a gap, an imaginary mode of over half the spectrum's highest frequency may mean that the electrons' calculated state is itself unstable, or nearly so, to another order of charges or orbitals. Its size may then be far off, and it needn't show that the real crystal distorts.", "Its d or f orbitals are ordered, and how its modes split depends on which of their states the search found.", "The remaining notes are on the crystal's structure and ground state.", "The crystal's relaxation began in space group P6_3/mmc with 10 atoms in the primitive cell, and didn't keep that symmetry.", "The crystal lies 88 meV per atom above another structure of this formula, in space group R3m.", "Against the structure on which the magnetic orders were first compared, the lowest one's relaxation shifts atoms by up to 0.04 Å."]}, "run_times": {"this_property": ["Our DFT code, r²SCAN+U single point, 88 runs (spin-polarised): from 22 s (20 atoms, 120 k-points) to 3.5 min (40 atoms, 60 k-points) on 16 vCPUs, summing to 98 min.", "Our DFT code, PBEsol+U single point, 4 runs (20 atoms, spin-polarised): from 8 s to 21 s (both of those: 36 k-points) on 4 vCPUs (Intel Xeon), summing to 47 s.", "Our DFT code, PBEsol+U single point (20 atoms, 192 k-points, spin-polarised): 17 s on 16 vCPUs (Intel Xeon).", "Our DFT code, PBEsol+U search for the lowest filling of the orbitals, 2 runs (20 atoms, 12 k-points, spin-polarised, light settings): 7 to 95 s each on 4 vCPUs (Intel Xeon).", "Our DFT code, PBEsol+U relaxation, 2 runs (20 atoms, spin-polarised): 15 s (144 k-points, 2 steps) and 23 s (72 k-points, 9 steps) on 16 vCPUs (AMD EPYC).", "Our DFT code, PBEsol+U single point with band energies, 3 runs (20 atoms, 144 k-points, spin-polarised): from 8 s (bands at 10 k-points) to 20 s (bands at 161 k-points) on 16 vCPUs (AMD EPYC), summing to 41 s.", "Our DFT code, PBEsol+U DFPT permittivity and Born charges with their ground state (20 atoms, 100 k-points, further k-points of its own for the field's response, spin-polarised): 1.8 min on 16 vCPUs (AMD EPYC).", "phonopy, phonon spectrum and thermal properties from given force constants (10 atoms): 3 s on 4 vCPUs (Intel Xeon).", "phonopy, phonon density of states from given force constants (10 atoms): 3 s on 4 vCPUs (Intel Xeon).", "Together these used 27 vCPU-hours."]}}